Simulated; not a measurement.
{"material": "TiAl(101) on PdCoO₂(01−12) (delafossite structure)", "family": "metal films on ceramics with which they would react", "design": {"metal": "TiAl(101)", "substrate": "PdCoO2(01-12)"}, "interface": "TiAl(101) on PdCoO₂(01−12) (delafossite structure)", "metal_structure": "L1₀", "model": "A clean film on a clean face, at 0 K. It is strained to a common cell with at least six of its atoms to a layer, and never to a smaller one or a multiple of that, even where the two lattices match, so it usually meets the face at many different sites. The work of adhesion is the work to part them, or twice the metal's surface energy if that is less. The contact angle follows from it by the Young–Dupré equation.", "method": "r²SCAN+rVV10 with PAW at 450 eV, in the DFT code. The learned potential PET-MAD searched for the face's reconstruction and the film's placing, and DFT relaxed the lowest that it found, with the ceramic's lower half held and the film's outer layers rigid. There is no dipole correction. Each material's crystal and surface energy, and an insulator's band edges, were calculated once beforehand, and aren't among this design's timed runs.", "check_against_measurements": {"summary": "This method failed its check. On 45 pairs that would react, changes in the work of adhesion were 1.3 J/m² from those of liquid drops, mostly read at second hand, where 0.45 was allowed and predicting none gives 0.94. Under half of the large changes had the right sign. The drops' works were divided by 0.78, for temperature. A real drop lies on the products of its reaction, while this film lies on the unreacted crystal. The angle was not scored, and the height and any barrier are unchecked.", "properties": {}}, "known_limit": "There is no Hubbard U, and no spin unless the metal is a magnet, so the oxide's metal ions at the cut face may be poorly described.", "warnings": ["The film is perfectly ordered, and none of its elements is let gather at a face. Its contact angle is only formal."], "caution": "Some of these results are doubtful; see the notes after them.", "work_of_adhesion_J_per_m2": 3.61, "work_to_part_J_per_m2": 3.61, "work_to_part_before_sides_relax_J_per_m2": 4.16, "work_to_part_by_PET_MAD_J_per_m2": 3.09, "given_back_as_sides_relax_J_per_m2": {"film": 0.11, "ceramic": 0.45}, "contact_angle_degrees": 40, "metal_surface_energy_J_per_m2": 2.05, "ceramic_surface_energy_mean_of_both_faces_J_per_m2": 1.72, "first_layer_above_highest_ceramic_atom_angstrom": 1.46, "first_layer_to_nearest_ceramic_atom": {"Al–O": {"least_angstrom": 1.82, "mean_angstrom": 2.39, "film_atoms": 5, "film_atoms_near_the_least": 2, "near_means_within_angstrom": 0.35}, "Al–Co": {"least_angstrom": 2.55, "mean_angstrom": 2.89, "film_atoms": 5, "film_atoms_near_the_least": 4, "near_means_within_angstrom": 0.35}, "Al–Pd": {"least_angstrom": 2.59, "mean_angstrom": 2.92, "film_atoms": 5, "film_atoms_near_the_least": 3, "near_means_within_angstrom": 0.35}, "Ti–O": {"least_angstrom": 1.9, "mean_angstrom": 2.36, "film_atoms": 5, "film_atoms_near_the_least": 2, "near_means_within_angstrom": 0.35}, "Ti–Co": {"least_angstrom": 2.46, "mean_angstrom": 2.85, "film_atoms": 5, "film_atoms_near_the_least": 3, "near_means_within_angstrom": 0.35}, "Ti–Pd": {"least_angstrom": 2.6, "mean_angstrom": 2.93, "film_atoms": 5, "film_atoms_near_the_least": 3, "near_means_within_angstrom": 0.35}}, "in_the_top_angstrom_of_a_cell_of_the_bare_face": "2 O, 1 Co and 1 Pd", "area_angstrom2": 69.0, "film_principal_strains": [0.0512, -0.0523], "angle_as_laid_between_film_shortest_in_plane_bond_and_face_shortest_repeat_degrees": 65.3, "k_mesh": [5, 2, 1], "crystals": ["PdCoO₂ is indexed in R-3m, with a = 2.814 Å, c = 17.721 Å, as DFT relaxed it. It started from the Materials Project's entry mp-18919, which PET-MAD relaxed first.", "TiAl is indexed in P4/mmm, with a = 2.806 Å, c = 4.057 Å, as DFT relaxed it. It started from the Materials Project's entry mp-1953, which PET-MAD relaxed first."], "structure_relaxed_by_PET_MAD": {"cell_angstrom": [[5.627, 0.0, 0.0], [0.0, 12.253, 0.0], [0.0, 0.0, 27.732]], "elements": ["O", "O", "O", "O", "Co", "Co", "Co", "Co", "Pd", "Pd", "Pd", "Pd", "O", "O", "O", "O", "O", "O", "O", "O", "Co", "Co", "Co", "Co", "Pd", "Pd", "Pd", "Pd", "O", "O", "O", "O", "O", "O", "O", "O", "Co", "Co", "Co", "Co", "Pd", "Pd", "Pd", "Pd", "O", "O", "O", "O", "O", "O", "O", "O", "Co", "Co", "Co", "Co", "Pd", "Pd", "Pd", "Pd", "O", "O", "O", "O", "Ti", "Ti", "Ti", "Ti", "Ti", "Al", "Al", "Al", "Al", "Al", "Ti", "Ti", "Ti", "Ti", "Ti", "Al", "Al", "Al", "Al", "Al", "Ti", "Ti", "Ti", "Ti", "Ti", "Al", "Al", "Al", "Al", "Al", "Ti", "Ti", "Ti", "Ti", "Ti", "Al", "Al", "Al", "Al", "Al"], "positions_angstrom": [[5.627, 3.186, 5.5], [5.627, 9.313, 5.5], [2.814, 3.186, 5.5], [2.814, 9.313, 5.5], [1.406, 4.24, 6.032], [1.406, 10.366, 6.032], [4.22, 4.24, 6.032], [4.22, 10.366, 6.032], [5.627, 1.305, 6.061], [5.627, 7.431, 6.061], [2.813, 1.305, 6.061], [2.813, 7.431, 6.061], [5.627, 5.458, 6.496], [5.627, 11.585, 6.496], [2.813, 5.458, 6.496], [2.813, 11.585, 6.496], [1.407, 3.857, 7.834], [1.407, 9.984, 7.834], [4.22, 3.857, 7.834], [4.22, 9.984, 7.834], [5.627, 5.002, 8.335], [5.627, 11.128, 8.335], [2.814, 5.002, 8.335], [2.814, 11.128, 8.335], [1.406, 1.936, 8.358], [1.406, 8.062, 8.358], [4.22, 1.936, 8.358], [4.22, 8.062, 8.358], [1.407, 0.016, 8.875], [1.407, 6.143, 8.875], [4.22, 0.016, 8.875], [4.22, 6.143, 8.875], [-0.017, 4.521, 10.174], [0.017, 10.654, 10.18], [2.797, 4.522, 10.171], [2.833, 10.653, 10.18], [1.388, 5.663, 10.706], [1.43, 11.797, 10.71], [4.194, 5.658, 10.71], [4.244, 11.797, 10.717], [5.626, 2.589, 10.691], [5.618, 8.717, 10.7], [2.82, 2.591, 10.699], [2.813, 8.711, 10.679], [5.651, 0.685, 11.255], [5.601, 6.796, 11.25], [2.844, 0.683, 11.256], [2.791, 6.803, 11.242], [1.368, 5.145, 12.53], [1.472, 11.286, 12.541], [4.155, 5.14, 12.551], [4.271, 11.284, 12.597], [5.717, 0.079, 13.17], [5.572, 6.216, 13.13], [2.862, 0.118, 13.175], [2.745, 6.236, 13.152], [1.399, 3.227, 13.077], [1.415, 9.338, 13.076], [4.227, 3.22, 13.132], [4.202, 9.34, 13.115], [1.475, 1.308, 13.832], [1.321, 7.392, 13.671], [4.319, 1.185, 13.827], [4.182, 7.377, 13.699], [2.361, 4.316, 15.275], [3.193, 1.748, 15.313], [1.182, 6.67, 15.425], [0.033, 9.156, 15.318], [4.405, 11.621, 15.22], [0.455, 1.889, 15.325], [1.559, 11.549, 15.315], [-0.469, 4.361, 15.277], [3.952, 6.715, 15.4], [2.844, 9.253, 15.38], [-0.939, 2.667, 17.584], [0.22, 12.495, 17.563], [3.623, 5.123, 17.622], [2.525, 7.611, 17.619], [1.357, 10.032, 17.632], [1.901, 2.681, 17.585], [3.031, 12.462, 17.594], [0.814, 5.099, 17.627], [-0.297, 7.584, 17.622], [4.189, 10.045, 17.592], [0.494, 3.506, 19.924], [1.619, 13.308, 19.924], [-0.632, 5.956, 19.924], [3.87, 8.407, 19.924], [2.745, 10.858, 19.924], [3.308, 3.506, 19.924], [4.433, 13.308, 19.924], [2.182, 5.956, 19.924], [1.056, 8.407, 19.924], [-0.069, 10.858, 19.924], [1.951, 4.299, 22.232], [3.076, 1.848, 22.232], [0.825, 6.75, 22.232], [-0.3, 9.2, 22.232], [4.202, 11.651, 22.232], [0.262, 1.848, 22.232], [1.388, 11.65, 22.232], [-0.863, 4.299, 22.232], [3.639, 6.75, 22.232], [2.514, 9.2, 22.232]]}, "structure_relaxed_by_DFT": {"cell_angstrom": [[5.627, 0.0, 0.0], [0.0, 12.253, 0.0], [0.0, 0.0, 27.732]], "elements": ["O", "O", "O", "O", "Co", "Co", "Co", "Co", "Pd", "Pd", "Pd", "Pd", "O", "O", "O", "O", "O", "O", "O", "O", "Co", "Co", "Co", "Co", "Pd", "Pd", "Pd", "Pd", "O", "O", "O", "O", "O", "O", "O", "O", "Co", "Co", "Co", "Co", "Pd", "Pd", "Pd", "Pd", "O", "O", "O", "O", "O", "O", "O", "O", "Co", "Co", "Co", "Co", "Pd", "Pd", "Pd", "Pd", "O", "O", "O", "O", "Ti", "Ti", "Ti", "Ti", "Ti", "Al", "Al", "Al", "Al", "Al", "Ti", "Ti", "Ti", "Ti", "Ti", "Al", "Al", "Al", "Al", "Al", "Ti", "Ti", "Ti", "Ti", "Ti", "Al", "Al", "Al", "Al", "Al", "Ti", "Ti", "Ti", "Ti", "Ti", "Al", "Al", "Al", "Al", "Al"], "positions_angstrom": [[5.627, 3.186, 5.5], [5.627, 9.313, 5.5], [2.814, 3.186, 5.5], [2.814, 9.313, 5.5], [1.406, 4.24, 6.032], [1.406, 10.366, 6.032], [4.22, 4.24, 6.032], [4.22, 10.366, 6.032], [5.627, 1.305, 6.061], [5.627, 7.431, 6.061], [2.813, 1.305, 6.061], [2.813, 7.431, 6.061], [5.627, 5.458, 6.496], [5.627, 11.585, 6.496], [2.813, 5.458, 6.496], [2.813, 11.585, 6.496], [1.407, 3.857, 7.834], [1.407, 9.984, 7.834], [4.22, 3.857, 7.834], [4.22, 9.984, 7.834], [5.627, 5.002, 8.335], [5.627, 11.128, 8.335], [2.814, 5.002, 8.335], [2.814, 11.128, 8.335], [1.406, 1.936, 8.358], [1.406, 8.062, 8.358], [4.22, 1.936, 8.358], [4.22, 8.062, 8.358], [1.407, 0.016, 8.875], [1.407, 6.143, 8.875], [4.22, 0.016, 8.875], [4.22, 6.143, 8.875], [-0.023, 4.512, 10.169], [0.019, 10.642, 10.173], [2.791, 4.512, 10.163], [2.834, 10.642, 10.172], [1.38, 5.656, 10.696], [1.437, 11.789, 10.703], [4.186, 5.652, 10.701], [4.248, 11.786, 10.709], [5.627, 2.577, 10.668], [5.613, 8.701, 10.682], [2.818, 2.578, 10.681], [2.807, 8.695, 10.656], [5.653, 0.675, 11.222], [5.591, 6.788, 11.233], [2.848, 0.672, 11.241], [2.783, 6.795, 11.21], [1.354, 5.134, 12.508], [1.484, 11.268, 12.524], [4.131, 5.124, 12.526], [4.284, 11.263, 12.593], [5.74, 0.078, 13.151], [5.554, 6.188, 13.121], [2.869, 0.096, 13.167], [2.723, 6.221, 13.152], [1.413, 3.212, 13.044], [1.405, 9.312, 13.025], [4.238, 3.196, 13.086], [4.204, 9.314, 13.069], [1.488, 1.309, 13.794], [1.288, 7.38, 13.628], [4.326, 1.2, 13.738], [4.169, 7.357, 13.652], [2.396, 4.312, 15.188], [3.278, 1.744, 15.277], [1.231, 6.665, 15.39], [0.068, 9.131, 15.25], [4.457, 11.606, 15.116], [0.522, 1.87, 15.292], [1.587, 11.559, 15.231], [-0.41, 4.353, 15.192], [4.0, 6.701, 15.339], [2.856, 9.254, 15.307], [-0.888, 2.672, 17.528], [0.259, 12.497, 17.49], [3.664, 5.123, 17.556], [2.585, 7.615, 17.546], [1.389, 10.039, 17.566], [1.95, 2.683, 17.528], [3.062, 12.463, 17.537], [0.853, 5.096, 17.574], [-0.252, 7.581, 17.565], [4.22, 10.044, 17.526], [0.525, 3.536, 19.858], [1.65, 13.338, 19.858], [-0.6, 5.986, 19.858], [3.901, 8.437, 19.858], [2.776, 10.887, 19.858], [3.339, 3.536, 19.858], [4.464, 13.338, 19.858], [2.213, 5.986, 19.858], [1.088, 8.437, 19.858], [-0.038, 10.887, 19.858], [1.982, 4.329, 22.165], [3.107, 1.878, 22.165], [0.856, 6.779, 22.165], [-0.269, 9.23, 22.165], [4.233, 11.68, 22.165], [0.294, 1.878, 22.165], [1.419, 11.68, 22.165], [-0.832, 4.329, 22.165], [3.67, 6.779, 22.165], [2.545, 9.23, 22.165]]}, "notes_on_the_results": {"warnings": ["The ceramic's top, from which the height is taken, is at its highest O, and 0.25 Å above the bare face's. Of the atoms in its outer 1 Å, 3 of 8 O have risen by 0.11 to 0.25 Å, 4 of 4 Co have risen by 0.11 to 0.15 Å and 1 of 4 Pd has risen by 0.10 Å. The rest have kept their heights within 0.1 Å.", "The ceramic itself would cleave for less than the work of adhesion, at 3.44 J/m².", "By PET-MAD's energies of known phases, these two would react, by 1.11 eV an atom. This is their contact before any new phase has grown."]}, "run_times": ["search of a film's placings with PET-MAD (104 atoms): 103 s on 16 vCPUs (AMD EPYC).", "r²SCAN+rVV10 relaxation of a slab, 5 runs (40 to 104 atoms): 34 to 502 s each on 16 vCPUs (Intel Xeon)."]}